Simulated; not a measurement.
{"formula": "Cu3TeS2", "space_group": "C2/m", "property": "optical response and colour of a metal", "method": {"name": "r²SCAN", "program": "dft", "known_error": "In our tests on 21 metals, its reflectance near 633 nm missed the measured one by 4 percentage points in the median, but by 19 to 28 in copper, TiN and AuAl₂, and in an earlier test by 38 in VN."}, "notes": ["The spectrum is that of independent particles, without local fields or spin–orbit coupling. The free electrons' damping isn't calculated, but taken as 0.1 eV. The transitions between bands are smeared by 0.1 eV, and their lifetimes, which would smooth peaks and dips, are left out.", "A reflectance is a flat surface's at normal incidence, and the colour is that of its mirror reflection in daylight. They and ε are means over polarisations. The film is free-standing and has that mean ε, and the sunlight is AM1.5G. The sphere is far smaller than the wavelength, and a value for a range is a mean over photon energy.", "r²SCAN puts the filled d bands of Cu too high, so any transitions from them begin too low, in a true metal by some tenths of an eV.", "The lowest plasmon is taken as the first energy at which ε₁ rises through zero with an ε₂ under 2, or under 5 if that zero is sharp. The strongest peak of energy loss can lie far higher. Over 8 eV ε₁ often grazes zero, so the plasmon can be many eV wide, and another zero could have counted. Its energy hasn't been tested against measurement."], "values": {"unscreened_plasma_energy_of_free_electrons_eV": 2.65, "least_unscreened_plasma_energy_over_polarisations_eV": 2.11, "polarisation_of_plasmon_and_onset": "in the direction in which the crystal conducts best", "lowest_plasmon_eV": 18.1, "interband_onset_eV": null, "reflectance_percent": {"450 nm": 28, "550 nm": 39, "633 nm": 40, "650 nm": 40}, "permittivity_at_633_nm": {"ε1": -1.8, "ε2": 8.3}, "interband_ε2": {"0.5 eV": 61, "0.75 eV": 38, "1 eV": 23, "1.25 eV": 14, "1.5 eV": 11, "2 eV": 8.3, "3 eV": 3.1, "5 eV": 8.5}, "plasmonic_quality_−ε1/ε2_at_633_nm": 0.22, "colour_CIELAB": {"L*": 68, "a*": -3, "b*": 13, "C*": 13}, "sunlight_absorbed_by_an_opaque_piece_percent": 51, "daylight_through_a_10_nm_film_percent": 52, "width_of_hyperbolic_range_eV": 0.0, "absorption_of_a_small_sphere_in_water_um2_per_um3": {"400 to 700 nm": 27, "700 to 1350 nm": 13}, "mean_interband_ε2_from_800_to_2500_nm": 27}, "structure": {"cell": {"a": 20.354, "b": 3.912, "c": 6.008, "beta": 106.37}, "sites": [["Cu", "4i", 0.0542, 0, 0.405], ["Cu", "4i", 0.2666, 0, 0.8222], ["Cu", "4i", 0.3893, 0, 0.1337], ["Te", "4i", 0.3752, 0, 0.6823], ["S", "4i", 0.0572, 0, 0.7924], ["S", "4i", 0.2892, 0, 0.2484]], "relaxed_in": "r²SCAN", "starting_structure": "a calculated one from the Alexandria database"}, "ground_state": {"method": "r²SCAN", "program": "dft", "energy_above_hull_meV_per_atom": 70, "magnetic_order": "none"}, "notes_on_the_results": {"notes": ["The free electrons' plasma energy is 2.65 eV (3.3 along b, 2.3 at 16° from a and 2.1 at 32° from c). The plasmon is given for light polarised in the direction in which the crystal conducts best. That polarisation's ε₁ first rises through zero at 2.40 eV, but with an ε₂ of 3.6 that is too damped to count as a plasmon. With such a loss a zero counts only if its width is under a fifth of its energy, and this one's width is 1.29 eV. The lowest zero that is sharp, or has little loss, is the plasmon at 18.10 eV.", "Up to 8 eV, the mean ε₂ of the transitions between bands has a local peak of 8.6 at 5.0 eV. For light polarised in the direction in which the crystal conducts best, the ε₂ of the transitions between bands is already over 1 at 0.3 eV, the lowest energy that is looked at, so no onset is given. A clear window, in which it stays under 1 just above the plasmon, is looked for only where the plasmon lies under 5 eV.", "At 633 nm, by axis, ε is −6.4 + 14i at 35° from c, −1.4 + 6.5i along b and 2.4 + 4.4i at 19° from a. Depending on the polarisation, the reflectance runs from 20 to 58%, a contrast of 38 points.", "Between 0.5 and 5 eV, a small sphere of it in water absorbs with its most prominent peak at 3.12 eV, where its cross-section for each volume is 35 μm² per μm³ and ε is −2.6 + 3.9i for the polarisation that absorbs most. The sphere's plasmon needs ε₁ near −3.5 and a small ε₂.", "From 1.65 eV to 3.59 eV, ε₁ is negative for one polarisation and positive for another, and that is the widest of several such stretches. But to count as hyperbolic it has to be larger in size than ε₂ in both, and no such range is 0.05 eV wide. Within that stretch it comes nearest at 2.63 eV, where ε is −5.5 + 5.9i nearly perpendicular to the ab plane and 3.0 + 3.3i at 9° from a."]}, "run_times": {"this_property": ["r²SCAN single point with independent-particle optics (12 atoms, 288 k-points, 153 bands, k·p interpolation between the k-points): 55 s on 16 vCPUs (AMD EPYC)."]}}